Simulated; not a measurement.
{"formula": "NaInCl3", "space_group": "R3", "property": "relaxed structure and formation energy", "method": {"name": "r²SCAN+rVV10", "program": "dft"}, "notes": ["A learned potential took the relaxation's first steps, and DFT finished it. No distortion of lower symmetry was looked for, except any that an order of spins or orbitals brings, so the crystal may be unstable against one.", "The hull is built from a list of measured and predicted phases of these elements, in the same method. Most of those were relaxed by a learned potential and then loosely by DFT, which in a few left the potential's cell as it was.", "A label such as Na1 counts that element's sites, in the structure's order.", "The formation energy is relative to bcc Na, fcc In and Cl₂ molecules.", "Our list of phases has no other structure of this formula, so none was compared.", "The gap of a halide in r²SCAN+rVV10 is typically 25 to 35% too narrow, by our tests."], "structure": {"cell": {"a": 6.952, "c": 19.137}, "sites": [["Na", "3a", 0, 0, 0], ["Na", "3a", 0, 0, 0.4796], ["In", "3a", 0, 0, 0.1949], ["In", "3a", 0, 0, 0.6719], ["Cl", "9b", -0.0014, 0.3052, 0.7424], ["Cl", "9b", 0.0491, 0.7414, 0.5879]], "relaxed_in": "r²SCAN+rVV10", "before_relaxation": {"source": "a calculated one from the Alexandria database", "space_group": "R3", "cell": {"a": 7.118, "c": 19.604}, "sites": [["Na", "3a", 0, 0, 0], ["Na", "3a", 0, 0, 0.4835], ["In", "3a", 0, 0, 0.1967], ["In", "3a", 0, 0, 0.6782], ["Cl", "9b", 0.0059, 0.3063, 0.7473], ["Cl", "9b", 0.0328, 0.7351, 0.5949]]}}, "values": {"formation_energy_eV_per_atom": -1.62, "energy_above_hull_meV_per_atom": 32, "cohesive_energy_eV_per_atom": 3.16, "band_gap_eV": 2.83, "gap_is_direct": false, "least_direct_gap_eV": 2.96, "density_g_per_cm3": 3.04, "volume_Å3_per_atom": 26.7, "magnetic_order": "none", "dimensions_of_bonding": 3, "is_polar": true, "nearest_neighbours_Å": {"In–Cl": 2.52, "Na–Cl": 2.73}, "neighbours": {"Na1": "6 Cl (3 at 2.73 and 3 at 2.83 Å) [NaCl₆ octahedron, angles 77 to 96°]", "Na2": "6 Cl (3 at 2.76 and 3 at 2.87 Å) [NaCl₆ octahedron, angles 74 to 100°]", "In1": "6 Cl (3 at 2.98 and 3 at 3.33 Å)", "In2": "6 Cl (3 at 2.52 and 3 at 2.56 Å) [InCl₆ octahedron, angles 85 to 95°]", "Cl1": "2 In at 2.52 and 3.33 Å and 2 Na at 2.76 and 2.83 Å", "Cl2": "2 In at 2.56 and 2.98 Å and 2 Na at 2.73 and 2.87 Å"}, "shortest_distances_of_other_pairs_Å": {"Na–In": 3.68}, "lowest_mixture_of_other_formulas": [{"formula": "Na3InCl6", "space_group": "P-31c", "share_of_atoms": 0.667, "formation_energy_eV_per_atom": -1.877, "structure_is_from": "the Materials Project"}, {"formula": "In7Cl9", "space_group": "Pa-3", "share_of_atoms": 0.267, "formation_energy_eV_per_atom": -1.137, "structure_is_from": "the Materials Project"}, {"formula": "InCl3", "space_group": "C2/m", "share_of_atoms": 0.067, "formation_energy_eV_per_atom": -1.461, "structure_is_by_analogy": true}], "energy_above_that_mixture_meV_per_atom": 32}, "notes_on_the_results": {"notes": ["Through its 6 Cl, each Na shares a face with 1 In, edges with 3 In, and corners with 6 Na (Na–Cl–Na 122 to 147°) and 3 In. Through its 6 Cl, each In shares a face with 1 Na, edges with 3 Na, and corners with 3 Na and 6 In (In–Cl–In 123 to 135°).", "The relaxed crystal is itself among the listed phases, one from Alexandria.", "No moments survive from a start with parallel spins.", "The band gap is indirect, from a point near k = (0, 0.35, 1.38) to the zone-boundary point k = (0.5, 0, 0.5). The least direct gap lies at the zone-boundary point k = (0, 0, 1.5). Here k is in the reciprocal axes of the conventional cell."], "on_the_method": {"known_error": "On compounds with a large volume per atom in our tests, it missed measured formation enthalpies by 0.06 eV per atom and volumes by 1.7% on average. Its competing phases and elements may have used any of our builds. Put on one zero, their energies agreed within 0.13 meV per atom in nine of ten, but about one magnetic run in fifty ended in another state."}}, "run_times": {"relaxation_and_ground_state": ["The learned potential PET-MAD, first guess at the structure, which DFT may not use (10 atoms): 12 s on 4 vCPUs (Intel Xeon).", "r²SCAN+rVV10 single point (10 atoms, 50 k-points, spin-polarised): 9 s on 4 vCPUs (AMD EPYC).", "r²SCAN+rVV10 relaxation, 2 runs (10 atoms): 9 s (162 k-points, 2 steps) and 15 s (50 k-points, 9 steps) on 16 vCPUs (AMD EPYC).", "r²SCAN+rVV10 single point with band energies, 2 runs (10 atoms, 50 k-points): 9 s (bands at 33 k-points) and 12 s (bands at 42 k-points) on 4 vCPUs (AMD EPYC).", "Together these used 9.2 vCPU-minutes."]}}